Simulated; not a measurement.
{"formula": "Ni3Ge2", "space_group": "Pmma", "property": "surface energy and work function", "of": {"face": "(1 0 1)", "terminations": ["Ge, with 2 Ni at 0.28 Å beneath it as cut", "Ge, with Ni at 0.17 Å beneath it as cut"]}, "method": {"name": "r²SCAN on a slab", "program": "dft", "known_error": "In our r²SCAN tests, work functions were 0.2 eV too low on average and up to 0.7 (37 faces of 16 crystals), and five elements' mean surface energies within 21% of measurement; compounds' are untested."}, "notes": ["The slab has no spin, so any moment that Ni would take up at the face is left out.", "The surface stress is rough: in our test on one face of a metal, it went from 0.8 to 1.9 N/m with the mesh and the thickness.", "The cut breaks 28.6 Ni–Ge (2.34 to 2.77 Å) and 15.9 Ni–Ni (2.47 to 2.53 Å) bonds per nm², for the two new faces together.", "The slab's two sides differ, so its energy and stress are their means, and any pair of numbers is in the order of the terminations.", "The slab is bare and stoichiometric. A learned potential (PET-OMat) chose its cut and starting positions, from which r²SCAN relaxed it, with its middle held. A reconstruction may have been missed, and no other thickness was tried."], "caution": "The crystal's structure or ground state is in some doubt; see the notes after the results.", "structure": {"cell": {"a": 4.941, "b": 3.787, "c": 6.688}, "sites": [["Ni", "2a", 0, 0, 0], ["Ni", "2d", 0, 0.5, 0.5], ["Ni", "2e", 0.25, 0, 0.3291], ["Ge", "2e", 0.25, 0, 0.6796], ["Ge", "2f", 0.25, 0.5, 0.129]], "relaxed_in": "r²SCAN", "starting_structure": "a calculated one from the Open Quantum Materials Database", "slab": {"atoms": 30, "thickness_A": 11.9, "surface_cell": {"a": 3.79, "b": 8.31, "gamma": 90.0}}}, "values": {"mean_surface_energy_J_per_m2": 1.67, "work_function_eV": [4.78, 4.74], "mean_tensile_surface_stress_averaged_over_directions_N_per_m": 1.9, "outer_atoms_move_out_from_slab_middle_A": [{"Ge": -0.03}, {"Ge": -0.14}]}, "ground_state": {"method": "r²SCAN", "program": "dft", "energy_above_hull_meV_per_atom": 10, "magnetic_order": "none"}, "notes_on_the_results": {"notes": ["Another cut of this face gives 1.71 J/m², as the mean of its two sides.", "The remaining notes are on the crystal's structure and ground state.", "The crystal lies 10 meV per atom above another structure of this formula, one built by analogy with a form of Ni₃Sn₂, in space group Pnma."]}, "run_times": {"this_property": ["The learned potential PET-OMat, first guess at the structure, which DFT may not use (10 atoms): 8 s on 4 vCPUs (AMD EPYC).", "The learned potential PET-OMat, screening and relaxations of candidate slabs, 4 runs (at most 112 atoms): from 45 s (1 face) to 5.4 min (14 faces) on 16 vCPUs, summing to 8.1 min.", "r²SCAN relaxation in a fixed cell, 5 runs (cell with vacuum): from 31 s (20 atoms, 80 k-points, 4 steps) to 3.6 min (60 atoms, 30 k-points, 5 steps) on 16 vCPUs (Intel Xeon), summing to 9.9 min.", "r²SCAN single point, 10 runs: from 14 s (10 atoms, 1,785 k-points) to 4.6 min (60 atoms, 60 k-points, cell with vacuum) on 16 vCPUs, summing to 12 min.", "Together these used 8.1 vCPU-hours.", "These runs were for 5 cuts of its faces together."]}}